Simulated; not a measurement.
{"formula": "MgPtIn4", "space_group": "I4/mcm", "property": "optical response and colour of a metal", "method": {"name": "r²SCAN", "program": "dft", "known_error": "In our tests on 21 metals, its reflectance near 633 nm missed the measured one by 4 percentage points in the median, but by 19 to 28 in copper, TiN and AuAl₂, and in an earlier test by 38 in VN."}, "notes": ["The spectrum is that of independent particles, without local fields or spin–orbit coupling. The free electrons' damping isn't calculated, but taken as 0.1 eV. The transitions between bands are smeared by 0.1 eV, and their lifetimes, which would smooth peaks and dips, are left out.", "A reflectance is a flat surface's at normal incidence, and the colour is that of its mirror reflection in daylight. They and ε are means over polarisations. The film is free-standing and has that mean ε, and the sunlight is AM1.5G. The sphere is far smaller than the wavelength, and a value for a range is a mean over photon energy.", "The lowest plasmon is taken as the first energy at which ε₁ rises through zero with an ε₂ under 2, or under 5 if that zero is sharp. The strongest peak of energy loss can lie far higher. Over 8 eV ε₁ often grazes zero, so the plasmon can be many eV wide, and another zero could have counted. Its energy hasn't been tested against measurement."], "caution": "The crystal's structure or ground state is in some doubt; see the notes after the results.", "values": {"unscreened_plasma_energy_of_free_electrons_eV": 4.94, "least_unscreened_plasma_energy_over_polarisations_eV": 4.06, "polarisation_of_plasmon_and_onset": "along c", "lowest_plasmon_eV": 12.15, "interband_onset_eV": null, "reflectance_percent": {"450 nm": 69, "550 nm": 67, "633 nm": 65, "650 nm": 65}, "permittivity_at_633_nm": {"ε1": -5.1, "ε2": 32}, "interband_ε2": {"0.5 eV": 106, "0.75 eV": 52, "1 eV": 35, "1.25 eV": 25, "1.5 eV": 26, "2 eV": 32, "3 eV": 15, "5 eV": 4.2}, "plasmonic_quality_−ε1/ε2_at_633_nm": 0.16, "colour_CIELAB": {"L*": 85, "a*": -1, "b*": -1, "C*": 2}, "sunlight_absorbed_by_an_opaque_piece_percent": 32, "daylight_through_a_10_nm_film_percent": 14, "width_of_hyperbolic_range_eV": 0.0, "absorption_of_a_small_sphere_in_water_um2_per_um3": {"400 to 700 nm": 10, "700 to 1350 nm": 4.3}, "mean_interband_ε2_from_800_to_2500_nm": 42}, "structure": {"cell": {"a": 6.956, "c": 10.961}, "sites": [["Mg", "4c", 0, 0, 0], ["Pt", "4a", 0, 0, 0.25], ["In", "16l", 0.154, 0.654, 0.1403]], "relaxed_in": "r²SCAN", "starting_structure": "a calculated one from the Alexandria database"}, "ground_state": {"method": "r²SCAN", "program": "dft", "energy_above_hull_meV_per_atom": 8, "magnetic_order": "none"}, "notes_on_the_results": {"notes": ["The free electrons' plasma energy is 4.94 eV (4.1 across c and 6.3 along c). The plasmon is given for light polarised along c, where the crystal conducts best. With the transitions between bands, the lowest plasmon lies at 12.15 eV, where that polarisation's ε₁ rises through zero and ε₂, with the free electrons' part, is 0.55.", "Up to 8 eV, the mean ε₂ of the transitions between bands has a local peak of 32 at 1.9 eV. For light polarised along c, the ε₂ of the transitions between bands is already over 1 at 0.3 eV, the lowest energy that is looked at, so no onset is given. A clear window, in which it stays under 1 just above the plasmon, is looked for only where the plasmon lies under 5 eV.", "At 633 nm, by axis, ε is 0.77 + 35i across c and −17 + 27i along c. Depending on the polarisation, it reflects 62% across c and 71% along c, a contrast of 9 points.", "The absorption of a small sphere of it in water has no strong, clear peak between 0.5 and 5 eV, but rises to 112 μm² per μm³ by 5 eV. The sphere's plasmon needs ε₁ near −3.5 and a small ε₂.", "From 1.35 eV to 1.97 eV, ε₁ is negative for one polarisation and positive for another. But to count as hyperbolic it has to be larger in size than ε₂ in both, and no such range is 0.05 eV wide. Within that stretch it comes nearest at 1.52 eV, where ε is 7.9 + 27i across c and −10 + 29i along c.", "The remaining notes are on the crystal's structure and ground state.", "Learned potentials relaxed some other structures of this formula and put them higher, and DFT didn't calculate them, so one may still be lower."]}, "run_times": {"this_property": ["r²SCAN single point with independent-particle optics (12 atoms, 245 k-points, 166 bands, k·p interpolation between the k-points): 1.8 min on 4 vCPUs (AMD EPYC)."]}}